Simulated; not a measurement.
{"film": "amorphous In–Ga–Zn oxide (In:Ga:Zn = 3:1:2)", "defect": "an added O₂ molecule", "series": "O₂ molecules in amorphous In–Ga–Zn oxide (In:Ga:Zn = 3:1:2), from site to site", "method": "Plane-wave PAW DFT in our DFT code, at the one k-point (¼, ¼, ¼) and at the film's own fixed lattice. r²SCAN found the structures, with the middle of a smooth cutoff at 330 eV in the searches and then at 540 eV. HSE06, DD-PBE0 and HISS are single points at those structures, at 510 eV. DD-PBE0 has 1/ε∞ = 0.26 of exact exchange, by the film's calculated ε∞, and HISS is a double range-separated hybrid. An even number of electrons was relaxed without spin, and then tested for a lower magnetic state in r²SCAN, but not in the hybrids. \"HSE06, relaxed\" is no single point, but has each structure converged again in HSE06. At each charge DFT relaxed starting structures about the site. Where a first round of those gave a form of the wanted sort, with an even number of electrons, a learned potential proposed more. The lowest form of that sort was taken, which needn't be the lowest in the cell. Where hops were searched, it then settled, step by step, into any lower minimum that it reaches with its charge kept, either over less than 0.2 eV or, if that minimum is no hop away, by a way no higher than its lowest hop. The film wasn't annealed about it. The two added O stay bonded: as a molecule at 0, a superoxide at −1 and a peroxide at −2. Unlike other even forms, the molecule was relaxed with spin, as a triplet, and has to keep at least 1.4 of its spin of 2 on its own atoms. Two separate added O may lie lower, and so may the charge −4, as two oxide ions. The first starts lay within about 3.5 Å of the chosen O, and were followed wherever they relaxed to. No dispersion correction was added, which would lower a molecule's energy in the film. Its turning and rattling are treated as harmonic vibrations, which is crude in a wide void. A formation energy has the Fermi level at the same method's conduction edge, counts O from ½O₂ at rest, and has Kumagai and Oba's correction for a charge's images. A level (q/q′) is the Fermi level at which those charges' lowest forms tie. Unless they say otherwise, levels are counted from the same method's conduction edge in the perfect cell, with its atoms at rest, so a positive one is in the band. The valence edge is that cell's highest filled level, and a level under it means that the holes would rather be in the band. Two charges' forms may lie at different places, and what is calculated from both then includes the energy of that move. The edges are from a 2×2×2 mesh through Γ. Electrons that spread over more than a quarter of the atoms are the band's, and give no value. Atoms' charges and spins, lengths and harmonic wavenumbers are r²SCAN's, the last with all but the defect's own atoms held. A free energy adds the ideal gases, those atoms' modes and an O₂'s spin states, less the chosen O's three modes for each O of the film that those atoms include or replace, and no other change in the film's vibrations or edges. To see whether the glass itself had relaxed, each of r²SCAN's forms was undone and relaxed, which can miss a gain. A form one hop away wasn't, and may include one. It's the end of a hop that was recorded, and others may end lower. In, Ga and Zn count as bonded to O, F or N within 2.65, 2.35 and 2.5 Å, and to Cl within 0.35 more. Two anions are bonded within 2.1 Å, or 2.3 with Cl. A metal's count of O leaves out an added O₂. Its bond to O is broken or made if it passes that length by 0.15 Å on both sides. Coordinates are in Å from the middle of the defect's anions, or from the O that has most of a lone hole, as are a form's distances to the chosen site and to other forms. The film's change leaves out any atom that is added or taken out, with its bonds.", "film's_making": "The film is modelled by 7 cubic, periodic and stoichiometric cells of 168 atoms, with no surface and no hydrogen of their own. A learned potential cooled each from a melt, at 10 K/ps from 1,900 to 700 K, at no pressure. 1 more of this film's cells was dropped for beginning to crystallise. r²SCAN relaxed the cells to zero pressure, though a cube keeps a shear stress of about 1 GPa, and aged them: it put a vacancy (neutral, and +2) or a proton at each O, or a hydride beside each metal atom, relaxed, undid that and relaxed again, and kept any form that was over 0.04 eV lower with no O–O or metal–metal bond. A wider search can still find lower ones. A sputtered or ALD film isn't made so, and its structure may differ.", "known_errors": "At 30 sites of ten such defects in three compositions, r²SCAN's search was repeated with up to twice the starts and other random shakes. Of their 55 forms, 51 kept their energy within 0.05 eV. The other four differed by 0.3 to 0.5 eV (20 to 35% of r²SCAN's mean gap), two each way, so a search can miss a lower form. In cells four times as large, relaxed again in r²SCAN at the lower cutoff and with no new search, 55 formation energies moved by 0.13 eV, and 39 levels by 0.12 (root mean squares; both about 9% of that gap). Those of charged added O, of two holes and of two trapped electrons moved by up to 0.5. At the same structures, 16 r²SCAN levels differed in VASP by 0.04 eV, and 47 formation energies by 0.08 (root mean squares; 3 and 6% of that gap). From each method's conduction edge, 27 two-electron levels of added O, and of N, F or Cl in an O's place, lay on average 0.60 eV higher in r²SCAN than in the RPA with G₀W₀'s edge, and 0.42 higher in HSE06 (20 and 14% of G₀W₀'s gap). DD-PBE0's and HISS's differed from the RPA's by 2 and 4% of it (root mean squares).", "lab_check": "No energy or level of this defect in an amorphous film was compared with a measurement, so those and their trends with composition are unchecked. We found no sound measured energy of a peroxide of In, Ga or Zn. In crystals, the enthalpies of making Li₂O₂, SrO₂ and BaO₂ from their metals' oxides and O₂ were compared with measured ones, at 298 K and with r²SCAN's harmonic modes. HSE06's were too high by 0.29 eV for each added O (a root mean square; 49% of their size), which misses our bar of 0.2 eV, DD-PBE0's by 49%, HISS's by 41% and r²SCAN's by 27%. HSE06's changes between metals were off by 17% of the measured changes, within our bar of 50%. HSE06's gap of amorphous InGaZnO₄ is 21% under measured ones, and DD-PBE0's and HISS's are 8 to 9% over.", "cell": {"atoms": "In36 Ga12 Zn24 O96", "side_Å": 12.89, "film's_density_g/cm³": 6.19}, "site": "cell 7, site 144, an O that was chosen beside its cell's widest void", "cell's_gap_eV": {"r²SCAN": 1.17, "HSE06": 2.23, "DD-PBE0": 3.02, "HISS": 3.18, "HSE06, relaxed": 2.19}, "calculated_static_permittivity_in_the_correction": 13.9, "charges": [{"charge": "0", "starting_structures": "31, of which 3 shared their charge with a band, or had another spin on the molecule", "it_is": "a triplet O₂ molecule", "bonds": ["O–O at 1.232 Å"], "its_anions": [{"atom": "O", "its_metals_(and_how_many_O_each_has)": "Zn at 2.27 Å (4 O)", "Bader_charge_e": -0.12, "spin": 0.81}, {"atom": "O", "its_metals_(and_how_many_O_each_has)": "Zn at 2.13 Å (3 O)", "Bader_charge_e": -0.15, "spin": 0.79}], "from_the_chosen_site_Å": 3.05, "film's_change": {"furthest_move": "Zn by 0.49 Å", "bonds_broken": "1 Zn–O", "bonds_made": "1 Zn–O"}, "atoms_within_3.5_Å_xyz": "O 0.50 -0.16 -0.32; O -0.50 0.16 0.32; Zn -2.26 0.45 -0.86; Zn 0.61 1.06 -2.22; O -1.22 0.23 -2.36; O 0.01 0.46 2.68; O 2.69 0.10 1.02; O -1.27 -2.41 0.96; O 1.63 -2.60 -0.37; O 1.04 2.66 -1.29; Ga 2.42 -1.72 1.04; Zn 1.79 1.18 2.35; Ga -0.09 -3.22 -0.19; O -1.53 2.62 1.16; Zn 0.02 3.30 0.23; In -0.69 -1.56 2.91", "its_own_atoms'_wavenumbers_cm⁻¹": [1387, 341, 262, 148, 138, 135], "formation_energy_eV": {"r²SCAN": 0.82, "HSE06": 1.36, "DD-PBE0": 1.35, "HISS": 1.22, "HSE06, relaxed": 1.31}, "to_add_for_a_free_energy_eV": {"against": "0.2 bar of O₂", "100 °C": 0.66, "250 °C": 0.91}}, {"charge": "−1", "starting_structures": "15, of which 2 shared their charge with a band, or had another spin on the molecule", "it_is": "a superoxide ion", "bonds": ["O–O at 1.337 Å"], "its_anions": [{"atom": "O", "its_metals_(and_how_many_O_each_has)": "Zn at 1.94 Å (3 O)", "Bader_charge_e": -0.39, "spin": 0.43}, {"atom": "O", "its_metals_(and_how_many_O_each_has)": "Zn at 2.03 Å (4 O), Zn at 2.14 Å (3 O)", "Bader_charge_e": -0.46, "spin": 0.37}], "from_the_chosen_site_Å": 3.16, "film's_change": {"furthest_move": "O by 1.03 Å", "move_over_0.5_Å": "2 O, 2 Zn and 1 In", "bonds_broken": "1 In–O and 3 Zn–O", "bonds_made": "2 In–O and 1 Zn–O"}, "atoms_within_3.5_Å_xyz": "O -0.45 -0.49 0.05; O 0.45 0.49 -0.05; Zn -2.20 0.22 -0.39; Zn 1.17 1.04 -1.87; Zn 0.10 2.51 0.58; O 0.03 0.26 2.90; O -1.99 -0.27 -2.26; O 2.75 -0.05 1.31; O 1.65 -2.65 -0.15; O -1.54 2.33 1.48; O 1.09 -0.64 -2.94; O 1.23 2.82 -0.91; O -1.30 -2.64 1.31; Ga -0.08 -3.26 0.08; Ga 2.42 -1.85 1.30; Zn 1.83 0.96 2.66", "its_own_atoms'_wavenumbers_cm⁻¹": [1106, 423, 372, 262, 211, 182], "highest_filled_Kohn–Sham_level,_where_it's_over_the_valence_edge_and_lies_at_the_defect,_from_the_conduction_edge_eV": {"r²SCAN": -0.81, "HSE06, relaxed": -1.95}, "formation_energy_eV": {"r²SCAN": 0.2, "HSE06": 0.51, "DD-PBE0": 0.15, "HISS": -0.13, "HSE06, relaxed": 0.47}, "of_which_the_images'_correction_in_r²SCAN_eV": 0.06, "to_add_for_a_free_energy_eV": {"against": "0.2 bar of O₂", "100 °C": 0.72}}, {"charge": "−2", "starting_structures": "48", "it_is": "a peroxide ion", "bonds": ["O–O at 1.485 Å"], "its_anions": [{"atom": "O", "its_metals_(and_how_many_O_each_has)": "Zn at 1.91 Å (3 O)", "Bader_charge_e": -0.67}, {"atom": "O", "its_metals_(and_how_many_O_each_has)": "Zn at 1.93 Å (4 O), Zn at 1.97 Å (3 O)", "Bader_charge_e": -0.75}], "from_the_chosen_site_Å": 3.12, "film's_change": {"furthest_move": "O by 1.06 Å", "move_over_0.5_Å": "4 O, 2 Zn and 1 In", "bonds_broken": "1 In–O and 3 Zn–O", "bonds_made": "2 In–O and 2 Zn–O"}, "its_own_atoms'_wavenumbers_cm⁻¹": [870, 493, 460, 321, 244, 191], "highest_filled_Kohn–Sham_level,_where_it's_over_the_valence_edge_and_lies_at_the_defect,_from_the_conduction_edge_eV": {"r²SCAN": -0.11, "HSE06": -1.25, "DD-PBE0": -2.06, "HISS": -2.27, "HSE06, relaxed": -1.13}, "formation_energy_eV": {"r²SCAN": 0.17, "HSE06": 0.26, "DD-PBE0": -0.45, "HISS": -0.81, "HSE06, relaxed": 0.17}, "of_which_the_images'_correction_in_r²SCAN_eV": 0.3, "to_add_for_a_free_energy_eV": {"against": "0.2 bar of O₂"}}], "between_the_charges'_forms_in_r²SCAN_Å": {"0 and −1": 0.3, "0 and −2": 0.1, "−1 and −2": 0.2}, "levels_from_the_conduction_edge_eV": {"(0/−2)": {"r²SCAN": -0.32, "HSE06": -0.55, "DD-PBE0": -0.9, "HISS": -1.01, "HSE06, relaxed": -0.57}, "(0/−1)": {"r²SCAN": -0.62, "HSE06": -0.85, "DD-PBE0": -1.2, "HISS": -1.34, "HSE06, relaxed": -0.85}, "(−1/−2)": {"r²SCAN": -0.02, "HSE06": -0.25, "DD-PBE0": -0.6, "HISS": -0.68, "HSE06, relaxed": -0.29}}, "correlation_energy_U,_the_second_electron's_level_less_the_first's_eV": {"r²SCAN": 0.6, "HSE06": 0.6, "DD-PBE0": 0.6, "HISS": 0.66, "HSE06, relaxed": 0.55}, "stablest_of_these_charges_at_the_conduction_edge,_before_any_hop": {"r²SCAN": "−2", "HSE06": "−2", "DD-PBE0": "−2", "HISS": "−2", "HSE06, relaxed": "−2"}, "those_methods_agree_on_it": true, "notes": ["At charge −1, the film doesn't go back once the defect is undone, but in r²SCAN stays 0.30 eV over where it began.", "At charge −2, in r²SCAN, the highest filled level lies over the conduction edge or within 0.3 eV of it, so in a larger cell the band may take its electrons.", "At charge −2, the film doesn't go back once the defect is undone, but in r²SCAN stays 0.30 eV over where it began."], "note_on_the_runs": "A run of rough relaxations has up to four, with the time of all and the steps of the longest.", "run_times": ["rough r²SCAN relaxations of a search, in our DFT code, 11 runs (168 to 170 atoms): 68 to 1,972 s each on 8 vCPUs (AMD EPYC, Intel Xeon).", "rough r²SCAN relaxations of a search, in our DFT code, 33 runs (168 to 170 atoms): 121 to 2,258 s each on 4 vCPUs (AMD EPYC, Intel Xeon).", "relaxations with a learned potential, and not DFT (170 atoms): 7 s on one shared H100.", "r²SCAN relaxation and single point, in our DFT code (170 atoms): 608 s on 16 vCPUs (Intel Xeon).", "single points in HSE06, DD-PBE0, HISS, with the search for lower states, in our DFT code, 3 runs (170 atoms): 45 to 357 s each on one H100.", "HSE06 relaxation and single point, in our DFT code, 3 runs (170 atoms): 26 to 122 s each on one H100.", "r²SCAN force constants by finite differences, in our DFT code, 4 runs (168 to 170 atoms): 510 to 898 s each on 8 vCPUs (AMD EPYC, Intel Xeon).", "r²SCAN relaxation and single point, in our DFT code, 4 runs (168 to 170 atoms): 336 to 711 s each on 8 vCPUs (Intel Xeon).", "the molecule O₂ in each method, in our DFT code (2 atoms): 46 s on one H200.", "r²SCAN relaxation and single point, in our DFT code (168 atoms): 12 s on one H200.", "single points in HSE06, DD-PBE0, HISS, with the search for lower states, in our DFT code (168 atoms): 41 s on one H200.", "HSE06 relaxation and single point, in our DFT code (168 atoms): 31 s on one H200.", "single points in r²SCAN, HSE06, DD-PBE0, HISS, with the search for lower states, in our DFT code (168 atoms): 132 s on one H200.", "single points in HSE06, with the search for lower states, in our DFT code (168 atoms): 43 s on one H200."]}